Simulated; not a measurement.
{"material": "Hf0.5Zr0.5O2 with Al on 6.25% of the cation sites and compensating vacancies on 1.56% of the O sites, as a (111) film at +3% biaxial strain", "wanted": "its permittivity, stiffness and piezoelectric constants", "series": ["Hf0.5Zr0.5O2 with 2 Al on cation sites and 1 anion vacancy, in a cell of 32 formula units, as a (111) film: the strain changes", "Fluorite oxides with 2 Al on cation sites and 1 anion vacancy, in a cell of 32 formula units, as a (111) film at +3% strain: the host changes", "Hf0.5Zr0.5O2 with 2 X on cation sites and 1 anion vacancy, in a cell of 32 formula units, as a (111) film at +3% strain: the element X changes"], "method": "Plane-wave PAW DFT in our DFT code, at 0 K, in a neutral periodic cell of 32 formula units, Hf15Zr15Al2O63, with a smooth cutoff centred at 570 eV (510 in HSE06). Structures were searched with the learned potential PET-MAD, and relaxed on the forces of r²SCAN+rVV10. The cations are in one fixed quasi-random arrangement. Vacancies and guest anions are on the lowest sites that a search of each stress-free phase found. The search for the tetragonal phase leans against forms in which Hf and Zr lose their eighth bond, so such a form can lie lower. The film is a bulk cell with no surfaces, whose plane is held at this strain from the same composition's stress-free polar phase (positive is tensile). It can stretch and shear out of that plane. The other phases are clamped to that plane, each in the lowest of the orientations that fit it best. One that wasn't found may last in an orientation that fits less well. Values in r²SCAN, PBEsol and LDA are each relaxed again in that functional, on its own lattice. Gaps are between the last filled and the first empty level on four k-points that include Γ, after a search for lower electronic states, and HSE06's are on the r²SCAN+rVV10 structures. Optical permittivities and Born charges are by perturbation theory, on k-points that our DFT code refines. The ions' harmonic response, the stiffness and the Berry phases are by finite differences on the k-point (¼, ¼, ¼).", "definitions": "Permittivities are relative and at fixed strain, stiffnesses are at fixed field, and piezoelectric constants are the proper ones. All are those of one domain, with no part from moving walls, hopping defects or a change of phase. Axes 1, 2 and 3 are x, y and z, which lie along or near each cell's a, b and c. In the polar phase a is the long axis, and c points along the polarisation as counted from the fluorite structure. The tetragonal phase has a cell like the fluorite's, and its fourfold axis is that of its largest shift, which is usually a. d33f is along the normal of the film, with the plane across it clamped. A mean is a third of the trace. Stiffnesses are the slopes of the stress in the strained state, and C13 is that of σ3. The effective polar frequency is that at which one vibration with all the Born charges' strength would give the ions' part of the permittivity. The shifts are means along axis 3, for a field or a strain along it, and linearity is tested only there. Coordinations are Hoppe's effective ones.", "known_errors": ["Mean errors of r²SCAN+rVV10 against measurements at room temperature, with marks that were set beforehand: monoclinic and polar fluorites' static permittivity, 17% on 4 values (mark 25%); bulk yttria-stabilised zirconia's static permittivity, 21% on 4 values (mark 20%) and 44% on 1 change with doping, which misses; doped tetragonal and cubic films' static permittivity, 41% on 6 values (mark 25%), which misses; yttria-stabilised zirconia's optical permittivity, 9% on 1 value (mark 10%).", "For HfO2 and its alloys alone, the sizes were off by these amounts: static permittivity −31 to +145% (8 values).", "For ZrO2 and its alloys alone, the sizes were off by these amounts: static permittivity −11 to +27% (6 values); optical permittivity +9% (1 value).", "Laboratories differ by up to about half on these permittivities. Stiffnesses, piezoelectric constants, strained films and uncompensated vacancies weren't checked against measurements.", "Against denser k-meshes, in one or two doped cells, the semilocal permittivities, stiffnesses and e33 moved by 0.2% at most, and the shears' e by under 2%, but the one k-point splits tetragonal HfO2's two equal principal values by up to 6%.", "In 16 polar cells VASP, along our DFT code's patterns of shifts, differed on average by 2.9% in the ions' part of ε33, 3.7% in e33 and 0.6% in C33.", "In 3 doped hafnias, the standard deviation between two or three quasi-random arrangements was 0 to 2% in the monoclinic phase's mean static permittivity, 1 to 5% in the polar one's, 18 to 39% in the tetragonal one's and 7 to 43% in e33.", "In 5 doped zirconias, the standard deviation between two or three quasi-random arrangements was 0 to 1% in the monoclinic phase's mean static permittivity, 1 to 10% in the polar one's, 2 to 7% in the tetragonal one's and 3 to 32% in e33."], "doubts": ["Some of these results are doubtful; see the notes after them."], "phases": {"polar orthorhombic (Pca2₁)": {"not_found": "It distorted past our own limits for counting it as that phase, or changed its variant. It ended 0.28 Å rms from the pure polar phase, with 4 atoms over 0.7 Å from its sites, and 32% of the way to the monoclinic phase."}, "tetragonal (P4₂/nmc)": {"orientation": "It has its fourfold axis at about 55° to the film's normal.", "mean_static_permittivity": {"r²SCAN+rVV10": 35.9, "r²SCAN": 36.9, "PBEsol": 37.8, "LDA": 35.9}, "static_permittivity_normal_to_the_film": {"r²SCAN+rVV10": 28.4, "r²SCAN": 29.9, "PBEsol": 29.2, "LDA": 26.6}, "static_permittivity's_principal_values": {"r²SCAN+rVV10": [18.5, 33.4, 55.8], "r²SCAN": [18.9, 35.6, 56.1], "PBEsol": [19.6, 34.7, 59.2], "LDA": [19.0, 31.3, 57.3]}, "mean_optical_permittivity": {"r²SCAN+rVV10": 4.74, "r²SCAN": 4.71, "PBEsol": 5.15, "LDA": 5.17}, "gap_eV": {"r²SCAN+rVV10": 4.56, "r²SCAN": 4.6, "PBEsol": 4.05, "LDA": 4.02, "HSE06": 5.72}, "lattice_constants_A": {"r²SCAN+rVV10": [5.235, 5.089, 5.1], "r²SCAN": [5.252, 5.1, 5.115], "PBEsol": [5.219, 5.085, 5.096], "LDA": [5.167, 5.047, 5.054]}, "share_of_Hf_and_Zr_with_eight_bonds_of_those_that_vacancies_allow": {"r²SCAN+rVV10": 0.46, "r²SCAN": 0.42, "PBEsol": 0.46, "LDA": 0.5}, "what_explains_them_in_r²SCAN+rVV10": {"angles_deg": [92.1, 93.0, 92.7], "volume_per_cation_site_A3": 33.86, "density_g_per_cm3": 7.828, "by_element": {"Al": {"coordination": 4.5, "bond_A": 1.863, "bader_charge_e": 2.59, "mean_born_charge_e": 3.2, "shift_against_O_pm_per_MV_per_cm": 0.14}, "Hf": {"coordination": 5.9, "bond_A": 2.099, "bader_charge_e": 2.72, "mean_born_charge_e": 5.14, "shift_against_O_pm_per_MV_per_cm": 1.58}, "Zr": {"coordination": 6.7, "bond_A": 2.159, "bader_charge_e": 2.7, "mean_born_charge_e": 5.3, "shift_against_O_pm_per_MV_per_cm": 1.53}, "O": {"coordination": 3.1, "bond_A": 2.106, "bader_charge_e": -1.37, "mean_born_charge_e": -2.59}}, "mean_stress_in_the_plane_GPa": 3.2, "anions'_mean_tetragonal_shift_along_a_b_c_A": [0.34, 0.02, 0.02], "vacancies'_and_guest_anions'_sites": [{"what": "anion vacancy", "bonded_sites": ["Al", "Hf", "Hf", "Hf"], "nearest_dopant_A": 2.5}], "effective_polar_frequency_per_cm": 229, "ions'_part_of_the_permittivity_33": {"linear": 34.2, "between fields of ±1 MV/cm": 34.5}}}, "monoclinic (P2₁/c)": {"orientation": "It has its long axis (when stress-free) at about 55° to the film's normal, its twofold axis at about 55° to the film's normal and the normal within its obtuse angle.", "mean_static_permittivity": {"r²SCAN+rVV10": 21.5, "r²SCAN": 20.0, "PBEsol": 22.3, "LDA": 20.7}, "static_permittivity_normal_to_the_film": {"r²SCAN+rVV10": 18.8, "r²SCAN": 19.1, "PBEsol": 19.8, "LDA": 19.0}, "static_permittivity's_principal_values": {"r²SCAN+rVV10": [16.9, 20.1, 27.4], "r²SCAN": [16.3, 20.0, 23.6], "PBEsol": [17.6, 21.5, 27.7], "LDA": [16.8, 20.5, 24.7]}, "mean_optical_permittivity": {"r²SCAN+rVV10": 4.73, "r²SCAN": 4.7, "PBEsol": 5.14, "LDA": 5.16}, "gap_eV": {"r²SCAN+rVV10": 4.37, "r²SCAN": 4.4, "PBEsol": 3.86, "LDA": 3.84, "HSE06": 5.5}, "lattice_constants_A": {"r²SCAN+rVV10": [5.136, 5.296, 4.981], "r²SCAN": [5.161, 5.301, 4.997], "PBEsol": [5.129, 5.297, 4.966], "LDA": [5.077, 5.262, 4.924]}, "what_explains_them_in_r²SCAN+rVV10": {"angles_deg": [91.0, 95.6, 91.5], "volume_per_cation_site_A3": 33.69, "density_g_per_cm3": 7.868, "by_element": {"Al": {"coordination": 4.8, "bond_A": 1.906, "bader_charge_e": 2.59, "mean_born_charge_e": 3.35, "shift_against_O_pm_per_MV_per_cm": 0.63}, "Hf": {"coordination": 6.6, "bond_A": 2.123, "bader_charge_e": 2.72, "mean_born_charge_e": 5.14, "shift_against_O_pm_per_MV_per_cm": 0.6}, "Zr": {"coordination": 6.6, "bond_A": 2.134, "bader_charge_e": 2.68, "mean_born_charge_e": 5.23, "shift_against_O_pm_per_MV_per_cm": 0.6}, "O": {"coordination": 3.3, "bond_A": 2.112, "bader_charge_e": -1.37, "mean_born_charge_e": -2.58}}, "mean_stress_in_the_plane_GPa": -0.3, "vacancies'_and_guest_anions'_sites": [{"what": "anion vacancy", "bonded_sites": ["Al", "Hf", "Zr"], "nearest_dopant_A": 2.1}], "effective_polar_frequency_per_cm": 316, "ions'_part_of_the_permittivity_33": {"linear": 16.1, "between fields of ±1 MV/cm": 16.1}}}}, "changes": {"from": "Hf0.5Zr0.5O2 with Al on 6.25% of the cation sites and compensating vacancies on 1.56% of the O sites, as a (111) film at 0% biaxial strain", "the tetragonal phase's static permittivity normal to the film, with its fourfold axis at about 55° to the film's normal": {"r²SCAN+rVV10": -6.5, "r²SCAN": -0.9, "PBEsol": -9.8, "LDA": -7.3, "methods_agree_on_the_sign": "yes", "note": "In at least one method the other case's tetragonal cell is far from its pure phase."}}, "r²SCAN+rVV10_structure_of_the_tetragonal_phase": {"cell_A": [[10.466, -0.168, -0.212], [-0.329, 10.171, -0.212], [-0.329, -0.168, 10.194]], "fractional_positions": {"Al": "0.0062 0.0214 0.0225; 0.2437 0.4749 0.2269", "Hf": "0.9996 0.0160 0.5329; 0.0067 0.2496 0.7678; 0.9775 0.5074 0.5169; 0.9771 0.7829 0.2570; 0.2418 0.2477 0.4910; 0.2792 0.7248 0.4713; 0.5055 0.2635 0.2472; 0.5011 0.2570 0.7515; 0.5201 0.4994 0.9915; 0.5163 0.4970 0.4855; 0.5096 0.7469 0.2408; 0.7386 0.0112 0.7548; 0.7404 0.2421 0.0020; 0.7343 0.2460 0.5007; 0.7447 0.7656 0.9938", "Zr": "0.0033 0.2524 0.2490; 0.0117 0.5084 0.0049; 0.9930 0.7798 0.7842; 0.2420 0.9839 0.2405; 0.2537 0.9807 0.7450; 0.2476 0.2472 0.0061; 0.2338 0.4950 0.7218; 0.2681 0.7224 0.9794; 0.4816 0.0056 0.0077; 0.4879 0.0023 0.5042; 0.5041 0.7450 0.7398; 0.7413 0.0089 0.2514; 0.7695 0.5015 0.2397; 0.7594 0.5097 0.7518; 0.7497 0.7633 0.5032", "O": "0.1497 0.1325 0.1477; 0.0795 0.1321 0.3952; 0.1497 0.1297 0.6471; 0.0784 0.1297 0.9059; 0.1031 0.3685 0.1120; 0.1713 0.3726 0.3536; 0.0837 0.3704 0.6141; 0.1657 0.3669 0.8631; 0.1811 0.6023 0.1136; 0.1515 0.6086 0.5654; 0.1076 0.6214 0.8581; 0.0729 0.8994 0.1326; 0.1493 0.8242 0.3615; 0.0916 0.8812 0.6398; 0.1598 0.8651 0.8812; 0.3936 0.1170 0.1511; 0.3193 0.0834 0.4097; 0.4031 0.1023 0.6542; 0.3288 0.0973 0.9034; 0.3568 0.3745 0.1495; 0.4160 0.3324 0.4086; 0.3395 0.3525 0.6495; 0.4174 0.3425 0.9058; 0.4281 0.6383 0.0875; 0.3461 0.5911 0.3389; 0.4048 0.6118 0.5973; 0.3611 0.6036 0.8465; 0.3388 0.8703 0.1167; 0.4059 0.8520 0.3690; 0.3478 0.8554 0.6175; 0.4062 0.8593 0.8687; 0.6376 0.1315 0.1287; 0.5846 0.1255 0.3780; 0.6414 0.1277 0.6268; 0.5895 0.1207 0.8782; 0.6105 0.3799 0.1249; 0.6589 0.3821 0.3716; 0.5945 0.3784 0.6269; 0.6622 0.3775 0.8745; 0.6721 0.6264 0.1161; 0.6065 0.6263 0.3648; 0.6560 0.6281 0.6165; 0.6098 0.6229 0.8638; 0.5923 0.8771 0.1161; 0.6522 0.8767 0.3700; 0.5972 0.8737 0.6162; 0.6517 0.8728 0.8617; 0.8925 0.1167 0.1123; 0.8321 0.1649 0.3545; 0.8904 0.1469 0.6154; 0.8352 0.1628 0.8537; 0.8562 0.3785 0.1033; 0.9232 0.4099 0.3466; 0.8325 0.4009 0.5955; 0.9188 0.4085 0.8427; 0.9287 0.6179 0.1478; 0.8671 0.6473 0.3880; 0.9051 0.6397 0.6459; 0.8590 0.6479 0.8923; 0.8288 0.8602 0.1547; 0.8965 0.9058 0.3924; 0.8484 0.8907 0.6464; 0.9018 0.9079 0.9098"}}, "notes_on_the_results": {"doubts": ["In every method the tetragonal cell has distorted with the cell's own period, and only 42 to 50% of the Hf and Zr that could have eight bonds keep them. That can halve its permittivity."]}, "run_times": ["one phase's search with PET-MAD, and its r²SCAN+rVV10 relaxations in our DFT code, 3 runs (95 atoms): 912 to 1,065 s each on 4 vCPUs (AMD EPYC).", "one phase's search with PET-MAD, and its r²SCAN+rVV10 relaxations in our DFT code, 3 runs (95 atoms): 923 to 1,369 s each on 8 vCPUs (AMD EPYC).", "one phase's r²SCAN+rVV10 relaxations in our DFT code as a clamped film, with starts and steps from PET-MAD, 3 runs (95 atoms): 194 to 673 s each on 8 vCPUs (AMD EPYC).", "r²SCAN+rVV10 relaxations and responses to fields and strains, for 2 phases, in our DFT code (95 atoms): 3,526 s on 16 vCPUs (Intel Xeon).", "the phases relaxed again in r²SCAN, in our DFT code, with steps from PET-MAD (95 atoms): 130 s on 8 vCPUs (AMD EPYC).", "r²SCAN relaxations and responses to fields and strains, for 2 phases, in our DFT code (95 atoms): 557 s on 16 vCPUs (AMD EPYC).", "the phases relaxed again in PBEsol, in our DFT code, with steps from PET-MAD (95 atoms): 92 s on 8 vCPUs (AMD EPYC).", "PBEsol relaxations and responses to fields and strains, for 2 phases, in our DFT code (95 atoms): 590 s on 16 vCPUs (AMD EPYC).", "the phases relaxed again in LDA, in our DFT code, with steps from PET-MAD (95 atoms): 234 s on 8 vCPUs (AMD EPYC).", "LDA relaxations and responses to fields and strains, for 2 phases, in our DFT code (95 atoms): 435 s on 16 vCPUs (AMD EPYC).", "HSE06 single points in our DFT code, with a search for lower electronic states (95 atoms): 551 s on 16 vCPUs (AMD EPYC)."]}